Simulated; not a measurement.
{"formula": "Y3Ru2Zn9", "space_group": "Immm", "property": "orbital make-up of the electronic states", "method": {"name": "r²SCAN, with Löwdin's projections of the states", "program": "our DFT code", "known_error": "In our tests on 61 crystals, our DFT code and VASP agreed within 0.05 eV on a centre and 1 point on a share nine times in ten, but another choice of orbitals often changes a share by 10 to 60% of itself, and typically moves a centre by 0.1 eV, or by 0.3 for an early metal's d and 0.7 for a metal's p."}, "notes": ["Our DFT code projects the states on free atoms' orbitals, made orthogonal by Löwdin's method, and our own script averages over energy, so counts and shares are approximate.", "A shell's centre is the mean energy of the middle 80% of its filled states, over all its element's atoms, and its marks are the means around their 10% and 90% points. Its count includes its share of the bonds, so a formally empty shell has one too.", "In our tests against measurement (in arXiv:1505.05245 and arXiv:2007.11150), r²SCAN put the d states of Zn and Cd 1.6 to 3.2 eV too high.", "Energies are from the Fermi level, and states are counted down to −12 eV, or −17 for Y 4d and Zn 3d. A shell may have gaps between its marks, so its centre is a mean and needn't be a level. Weight in a distant band can pull a mark far out, and the centre too.", "Densities of states are of both spins, and are converged to about 5%, except beside narrow peaks and in dips. Those at the Fermi level are averaged over about 0.1 eV, so beside a steep edge they take in its tail.", "The rest of the states lies in shells that aren't named, such as most elements' outer s, or in no orbital, as between the atoms. Most metals' empty p shells aren't projected on, so their neighbours' counts and shares take in part of that weight.", "The d shell of Y is wide enough to take in part of the neighbours' states, so its weight in the filled states and at the Fermi level can be too high."], "structure": {"cell": {"a": 4.286, "b": 9.044, "c": 12.505}, "sites": [["Y", "2a", 0, 0, 0], ["Y", "4i", 0, 0, 0.3089], ["Ru", "4h", 0, 0.1826, 0.5], ["Zn", "2d", 0.5, 0, 0.5], ["Zn", "8l", 0, 0.2777, 0.1239], ["Zn", "8l", 0, 0.3594, 0.3393]], "relaxed_in": "r²SCAN", "starting_structure": "a calculated one from the Alexandria database"}, "values": {"filled_shells": {"Y 4d": {"electrons_per_atom": 2.6, "centre_eV": -2.23, "lower_mark_eV": -6.1, "upper_mark_eV": -0.3}, "Ru 4d": {"electrons_per_atom": 7.9, "centre_eV": -1.85, "lower_mark_eV": -4.1, "upper_mark_eV": -0.6}, "Zn 3d": {"electrons_per_atom": 9.9, "centre_eV": -7.38, "lower_mark_eV": -7.8, "upper_mark_eV": -6.9}}, "states_at_the_fermi_level_per_eV_per_atom": 0.61, "mean_states_per_eV_per_atom_in_ranges_from_the_fermi_level": {"−1.5 to 0 eV": 0.69, "−0.3 to 0 eV": 0.61, "0 to 0.3 eV": 0.56, "0 to 1.5 eV": 0.47}, "shares_at_the_fermi_level_percent": {"Y 4d": 40, "Ru 4d": 22, "Zn 3d": 2, "the rest": 37}, "states_at_the_fermi_level_per_eV_per_atom_of_its_element": {"Y 4d": 1.12, "Ru 4d": 0.93, "Zn 3d": 0.016}}, "ground_state": {"method": "r²SCAN", "program": "our DFT code", "energy_above_hull_meV_per_atom": 20, "magnetic_order": "none"}, "notes_on_the_results": {"notes": ["Within 1.5 eV of the Fermi level the density of states, per eV and atom and averaged over about 0.1 eV, is highest (1.06) at −1.20 eV. It stays above half of that from −2.28 to −0.78 eV, which reaches beyond those 1.5 eV. Within 1.5 eV of the Fermi level it is lowest (0.32) at +1.15 eV."]}, "run_times": {"this_property": ["Our DFT code, r²SCAN single point with density of states (14 atoms, 9×9×9 k-mesh, 17×17×17 k-mesh for the density of states): 2.0 min on 16 vCPUs (AMD EPYC)."]}}